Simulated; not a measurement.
{"formula": "Li5NbO5", "space_group": "C2/m", "property": "Bader charges", "method": {"name": "r²SCAN, with Bader's analysis of the density", "program": "our DFT code", "known_error": "In our tests on over 100 crystals, our DFT code's and VASP's mean charges of an element differed by 0.01 e in the median, and by about 0.3 e at most, in perchlorates, where our DFT code's match a calculation with all the electrons."}, "notes": ["Sites are numbered by element in the order of the structure's list, and are given only where an element's atoms differ by 0.05 e or more.", "A Bader charge is not an oxidation state: in a salt it's usually smaller, and in an alloy it also counts how the atoms share the space.", "Our own script averages the atoms' charges, and gives any maximum of the density on a bond between two like atoms of a non-metal or metalloid to those atoms.", "The remaining notes are on the crystal's structure and ground state.", "In a wide-gap oxide of Ti, V, Nb, Ta, Mo or W, the gap in r²SCAN is typically 0 to 15% below the measured edge of absorption, by our tests."], "caution": "The crystal's structure or ground state is in some doubt; see the notes after the results.", "structure": {"cell": {"a": 9.672, "b": 4.01, "c": 5.787, "beta": 108.76}, "sites": [["Li", "2a", 0, 0, 0], ["Li", "4i", 0.2875, 0, 0.1555], ["Li", "4i", 0.3091, 0, 0.6384], ["Nb", "2c", 0, 0, 0.5], ["O", "2d", 0, 0.5, 0.5], ["O", "4i", 0.1462, 0, 0.3263], ["O", "4i", 0.1576, 0, 0.8179]], "relaxed_in": "r²SCAN", "starting_structure": "a calculated one from the Materials Project"}, "values": {"mean_charges_e": {"Li": 0.89, "Nb": 2.86, "O": -1.47}, "charges_of_unlike_sites_e": {"O1": -1.39, "O2": -1.49, "O3": -1.48}, "mean_basin_volumes_Å3": {"Li": 3.1, "Nb": 8.7, "O": 16.3}}, "ground_state": {"method": "r²SCAN", "program": "our DFT code", "energy_above_hull_meV_per_atom": 10, "magnetic_order": "none"}, "notes_on_the_results": {"notes": ["The remaining notes are on the crystal's structure and ground state.", "Learned potentials relaxed some other structures of this formula and put them higher, and DFT didn't calculate them, so one may still be lower."]}, "run_times": {"this_property": ["Our DFT code, r²SCAN single point with Bader charges (11 atoms, 392 k-points): 11 s on 4 vCPUs (AMD EPYC)."]}}